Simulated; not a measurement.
{"series": "Cu(P(CH3)3)* → Cu* + P(CH3)3*, on the clean faces of conductors", "what_changes": "the face", "about": "These values are gathered from the members' own records, and the series may have further members that aren't given here. A pair of members is compared in the methods that have both. The methods disagree on it if two put it in opposite orders, each by more than any stated margin, and it's otherwise too close to tell if one is within that margin. Signs are counted likewise. A percentage is null where the mean size is within the margin. Agreement between methods doesn't show that they're right.", "quantities": [{"quantity": "the reaction's energy, in eV", "methods_and_checks": ["Plane-wave PAW DFT. rev-vdW-DF2 made the structures and vibrations, from starts that learned potentials proposed, and r²SCAN+rVV10, optB88-vdW and RPBE are single points on those structures. optB88-vdW is close kin to rev-vdW-DF2, so their agreement shows little, and RPBE has no dispersion, so it binds large fragments too weakly. A star marks what is adsorbed. Each fragment is alone in its cell on a clean face, where a film that grows is crowded and rough. Energies are electronic, with no zero-point energy unless they say so. Against 9 binding energies of H, O and small molecules on Ru, Rh and Ir, derived from measurements, the mean absolute error was 0.33 eV (29% of the mean size) in rev-vdW-DF2, 0.49 (43%) in r²SCAN+rVV10, 0.33 (29%) in optB88-vdW and 0.29 (25%) in RPBE. In rev-vdW-DF2, all of them were too strong. RPBE's error is mostly that of NH₃ and two alkanes, which it binds too weakly or not at all. In rev-vdW-DF2, 7 differences between them of over 0.2 eV (0.61 on average) were 25% off, and 100% had the right sign. So rev-vdW-DF2 missed our pass mark (0.2 eV and 25%, with differences under 50% off and 85% right in sign). Trends between faces are barely tested. No measured case had a halogen, a precursor or a large ligand, or was on Mo or a compound. In all 26 whole reactions that were checked against tabulated enthalpies (of metal halides, carbonyls and RuO₄), all four methods put the way from the gaseous precursor to the film too far uphill, by a mean 1.6 to 1.9 eV a molecule (47% to 57% of the mean size). Their spread doesn't show this error, and how it's shared among the steps is unknown."], "members": [{"member": "Cu(111)", "rev-vdW-DF2": 0.17, "r²SCAN+rVV10": 0.14, "optB88-vdW": 0.17, "RPBE": 0.54}, {"member": "η₂-CuAl(001)", "rev-vdW-DF2": 0.34, "r²SCAN+rVV10": 0.5, "optB88-vdW": 0.28, "RPBE": 0.43}, {"member": "θ-CuAl₂(001)", "note": "Cu* moves distant atoms of the slab by up to 0.63 Å, so its energy may include a change of the face itself.", "rev-vdW-DF2": 0.51, "r²SCAN+rVV10": 0.49, "optB88-vdW": 0.45, "RPBE": 0.7}, {"member": "θ-CuAl₂(101)", "rev-vdW-DF2": 0.28, "r²SCAN+rVV10": 0.28, "optB88-vdW": 0.3, "RPBE": 0.29}], "agreement": {"margin": 0.05, "all methods but RPBE": {"on_each_member's_sign": {"agree": 4, "disagree": 0}, "on_each_pair's_order": {"agree": 4, "disagree": 0, "too_close_to_tell": 2}}, "all methods": {"on_each_member's_sign": {"agree": 4, "disagree": 0}, "on_each_pair's_order": {"agree": 2, "disagree": 2, "too_close_to_tell": 2}}, "r²SCAN+rVV10 against rev-vdW-DF2": {"on_each_member's_sign": {"agree": 4, "disagree": 0}, "on_each_pair's_order": {"agree": 5, "disagree": 0, "too_close_to_tell": 1}, "mean_difference": 0.0275, "mean_absolute_difference_as_percent_of_the_mean_size": 16.2, "mean_absolute_difference_in_changes_between_members_as_percent_of_their_mean_size": 54.6}, "optB88-vdW against rev-vdW-DF2": {"on_each_member's_sign": {"agree": 4, "disagree": 0}, "on_each_pair's_order": {"agree": 5, "disagree": 0, "too_close_to_tell": 1}, "mean_difference": -0.025, "mean_absolute_difference_as_percent_of_the_mean_size": 10.8, "mean_absolute_difference_in_changes_between_members_as_percent_of_their_mean_size": 27.8}, "RPBE against rev-vdW-DF2": {"on_each_member's_sign": {"agree": 4, "disagree": 0}, "on_each_pair's_order": {"agree": 4, "disagree": 2}, "mean_difference": 0.165, "mean_absolute_difference_as_percent_of_the_mean_size": 50.8, "mean_absolute_difference_in_changes_between_members_as_percent_of_their_mean_size": 109.3}}}, {"quantity": "the barrier, as the rise from the reactants to the highest of them, the top and the products, in eV", "methods_and_checks": ["Plane-wave PAW DFT. rev-vdW-DF2 made the structures and vibrations, from starts that learned potentials proposed, and r²SCAN+rVV10, optB88-vdW and RPBE are single points on those structures. optB88-vdW is close kin to rev-vdW-DF2, so their agreement shows little, and RPBE has no dispersion, so it binds large fragments too weakly. A star marks what is adsorbed. Each fragment is alone in its cell on a clean face, where a film that grows is crowded and rough. Energies are electronic, with no zero-point energy unless they say so. Against 15 barriers of small molecules on Ru, Rh, Ir and NiAl, derived from measurements (three are those of functionals that match molecular beams, one of them RPBE), the mean absolute error was 0.41 eV (46% of the mean size) in rev-vdW-DF2, 0.50 (55%) in r²SCAN+rVV10, 0.35 (39%) in optB88-vdW and 0.16 (18%) in RPBE. On average rev-vdW-DF2 put the 7 from the gas 0.56 eV (77%) too low, the 5 splittings on the surface 0.29 eV (31%) too low and the 3 recombinations 0.28 eV (22%) too high. In rev-vdW-DF2, 29 differences between them of over 0.2 eV (0.87 on average) were 58% off, and 86% had the right sign. So rev-vdW-DF2 missed our pass mark (0.2 eV and 25%, with differences under 50% off and 85% right in sign). RPBE met it. Trends between faces are barely tested. No measured case had a halogen, a precursor or a large ligand, or was on Mo or a silicide. In all 26 whole reactions that were checked against tabulated enthalpies (of metal halides, carbonyls and RuO₄), all four methods put the way from the gaseous precursor to the film too far uphill, by a mean 1.6 to 1.9 eV a molecule (47% to 57% of the mean size). Their spread doesn't show this error, and how it's shared among the steps is unknown."], "members": [{"member": "Cu(111)", "rev-vdW-DF2": 0.7, "r²SCAN+rVV10": 0.63, "optB88-vdW": 0.71, "RPBE": 1.05}, {"member": "η₂-CuAl(001)", "note": "The Cu–P distance is already 3.10 Å in the minimum before this saddle, which is past what counts as a bond.", "rev-vdW-DF2": 0.83, "r²SCAN+rVV10": 0.99, "optB88-vdW": 0.77, "RPBE": 0.99}, {"member": "θ-CuAl₂(001)", "note": "Cu* moves distant atoms of the slab by up to 0.63 Å, so its energy may include a change of the face itself.", "rev-vdW-DF2": 0.77, "r²SCAN+rVV10": 0.94, "optB88-vdW": 0.74, "RPBE": 0.92}, {"member": "θ-CuAl₂(101)", "rev-vdW-DF2": 0.69, "r²SCAN+rVV10": 0.74, "optB88-vdW": 0.7, "RPBE": 0.77}], "agreement": {"margin": 0.05, "all methods but RPBE": {"on_each_member's_sign": {"agree": 4, "disagree": 0}, "on_each_pair's_order": {"agree": 2, "disagree": 0, "too_close_to_tell": 4}}, "all methods": {"on_each_member's_sign": {"agree": 4, "disagree": 0}, "on_each_pair's_order": {"agree": 1, "disagree": 3, "too_close_to_tell": 2}}, "r²SCAN+rVV10 against rev-vdW-DF2": {"on_each_member's_sign": {"agree": 4, "disagree": 0}, "on_each_pair's_order": {"agree": 4, "disagree": 0, "too_close_to_tell": 2}, "mean_difference": 0.0775, "mean_absolute_difference_as_percent_of_the_mean_size": 15.1, "mean_absolute_difference_in_changes_between_members_as_percent_of_their_mean_size": 169.4}, "optB88-vdW against rev-vdW-DF2": {"on_each_member's_sign": {"agree": 4, "disagree": 0}, "on_each_pair's_order": {"agree": 2, "disagree": 0, "too_close_to_tell": 4}, "mean_difference": -0.0175, "mean_absolute_difference_as_percent_of_the_mean_size": 3.7, "mean_absolute_difference_in_changes_between_members_as_percent_of_their_mean_size": 51.0}, "RPBE against rev-vdW-DF2": {"on_each_member's_sign": {"agree": 4, "disagree": 0}, "on_each_pair's_order": {"agree": 3, "disagree": 2, "too_close_to_tell": 1}, "mean_difference": 0.185, "mean_absolute_difference_as_percent_of_the_mean_size": 24.7, "mean_absolute_difference_in_changes_between_members_as_percent_of_their_mean_size": 167.3}}}]}